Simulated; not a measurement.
{"formula": "Ba3Te2O9", "space_group": "P6_3/mmc", "property": "point defect", "of": {"defect": "Y on Ba's site", "site": ["Ba", "4f", "1/3", "2/3", 0.5608]}, "method": {"name": "r²SCAN supercell at one k-point, searched from several starting structures in PBEsol, relaxed in VASP, given its energies by single points in our DFT code, corrected for its size, and set against HSE06's band edges", "program": "VASP 6.6.1 for the supercells' structures, with our DFT code for their energies, our DFT code for the band edges and the permittivity, and pydefect 0.10.1 for the correction", "known_error": "Twenty donors' levels were 0.15 eV from measured ones on average, but the seven deeper than 0.1 eV were 0.4 off and the worst 1.4; formation energies were 0.5 eV off for Schottky and Frenkel pairs, nearly all in halides, and a like calculation of neutral oxygen vacancies was 0.8 eV off. All those tests but the oxygen vacancies' had VASP's energies for the supercells, and not our DFT code's. The cells weren't relaxed again in our DFT code, which would usually change the energies only slightly."}, "notes": ["The remaining notes are on the crystal's structure and ground state.", "The gap in r²SCAN is typically 20 to 30% too narrow, by our tests."], "caution": "Some of these results are doubtful; see the notes after them.", "structure": {"cell": {"a": 5.88, "c": 14.359}, "sites": [["Ba", "2c", "1/3", "2/3", 0.25], ["Ba", "4f", "1/3", "2/3", 0.5608], ["Te", "4e", 0, 0, 0.1495], ["O", "6h", 0.8572, 0.7144, 0.25], ["O", "12k", 0.1634, 0.3268, 0.0911]], "relaxed_in": "r²SCAN", "starting_structure": "a measured one from the Crystallography Open Database"}, "values": {"host_band_gap_eV": 4.49, "stable_charges": null, "transition_levels": [{"charges": "+1/0", "above_valence_band_eV": null, "below_conduction_band_eV": null}, {"charges": "0/-1", "above_valence_band_eV": null, "below_conduction_band_eV": null}], "formation_energy_with_fermi_level_at_valence_band_top_eV": {"+1": -0.26, "0": null, "-1": 6.52}, "formation_energy_with_fermi_level_in_mid_gap_eV": 1.99, "growth_for_these_energies": {"favours_the_defect": "most", "chemical_potentials_from_elements_at_0_K_eV": {"Y": -8.31, "Ba": -5.61}, "in_equilibrium_with": ["solid BaTeO₃ from the Materials Project", "solid Y₂TeO₆ from the Materials Project"]}, "unpaired_electrons": {"+1": 0, "0": 1, "-1": 0}}, "ground_state": {"method": "r²SCAN", "program": "our DFT code", "energy_above_hull_meV_per_atom": 0, "magnetic_order": "none"}, "notes_on_the_results": {"notes": ["Charges from +1 to −1 were calculated, in a supercell of 84 atoms whose images lie 10.2 Å apart. There, at one mean-value k-point, away from Γ, VASP relaxed ten defect structures with PBEsol, and then, with r²SCAN, the best at each charge that the defect held. A relaxation stops, often at its first step in the second functional, once it is predicted to gain under 4 meV more in the first or 8 meV in the second, and that gain is counted. One that runs out of steps may have up to 50 meV left. The size correction (after Kumagai and Oba) uses a static permittivity of 15.2 to 17.3 by axis. Of two sites it is on the one that is lowest at a charge of +1, by 0.04 eV in PBEsol. Its other charges were started only there, and on another site its levels may differ.", "Aligned by the mean electrostatic potential, HSE06's valence-band top lies 0.84 eV below r²SCAN's, and its conduction-band bottom 0.31 eV above r²SCAN's, whose gap is 3.34 eV with the supercell's settings. These values leave out spin–orbit coupling, which hardly changes the ground state's gap. Unless it is said below, a deep level stays put while those edges move, so its depth changes by that edge's shift.", "The formation energies and levels are from single points in our DFT code with r²SCAN, at the same k-point, on the structures that VASP relaxed: the perfect cell's and the defect's at charges of +1, 0 and −1, and also as the trapped electron distorts it. The elements' energies are our DFT code's too, as the chemical potentials are. The structures, the spins, the orbitals that decide which states count and the relaxation that follows a capture are VASP's. So are r²SCAN's own gap and band edges above.", "The charges' crossing (+1/−1) lies 3.39 eV above the valence-band top.", "At a charge of +1, it has 6 O at 2.18 to 2.50 Å, where Ba had 12 O at 2.78 to 3.34 Å (of which 6 O are now 3.50 to 4.07 Å away), and lies 0.7 Å off the site. At a charge of −1, it has 6 O at 2.10 to 2.55 Å, where Ba had 12 O at 2.78 to 3.34 Å (of which 6 O are now 3.20 to 3.82 Å away), and lies 0.5 Å off the site. At a charge of 0 the defect has the localised electron. 26% of its orbital is on one Te, with 56% in all on four O nearby. The Te's 6 bonds to O, of 1.86 to 2.05 Å, lengthen by between 0.00 and 0.44 Å.", "The following capture's numbers are only for information, and aren't settled, since the energy of one of its two charges isn't. At a charge of 0 the defect can capture a hole from the valence-band top, which frees 3.29 eV. The atoms then move, by 4.2 amu^½ Å in mass-weighted distance, and give 1.87 eV to phonons, so the emission peaks at 1.41 eV. Of that relaxation, 0.34 eV is the correction for the cell's size, mostly for the ions' polarisation beyond it. The motion and its forces are only those within the cell. By the forces that set off that motion, the phonons' mean energy is 49 meV, and so the Huang–Rhys factor is 38. That makes the band 0.71 eV wide at half its height in the cold, and 0.83 eV at 300 K. The two states' parabolas cross 0.27 eV up, which is the classical barrier to capture without light. Any error in HSE06's gap passes into these energies.", "At a charge of 0 the electron is loosely trapped. In our tests such ones came out up to 1.1 eV deeper than in HSE06, so that charge's energy and levels aren't settled.", "These numbers aren't settled, and are only for information. The charges that came out stable are +1, 0 and −1. With the Fermi level at the valence-band top, the formation energy came out at 3.03 eV at a charge of 0. A localised carrier's energy is from an orbital of the distorted cell without it, and moves with its band edge from r²SCAN to HSE06. Counted from the valence-band top, the runs put the level (+1/0) at 3.29 eV and the level (0/−1) at 3.49 eV.", "O₂ is taken as no richer than at 1000 K and 1 bar, and all else is at 0 K. With the Fermi level less than 0.26 eV above the valence-band top its energy is below zero, so it would form until it had pushed the Fermi level back.", "Places off the site weren't searched at a charge of +1, and so small an ion may lie lower at one. Only the nearest neighbours are listed, so longer bonds may be left out. Where Y has a partly filled d shell, its levels are less sure, since r²SCAN misplaces such a shell. HSE06 often makes so wide a gap too narrow, by a few tenths of an eV or, in the widest, by over 2 eV, so levels may lie further from one edge or both than is given, and one just inside the true gap may be missed. The edges' error also passes into the formation energies of charged states, and of those with a shallow or localised carrier."]}, "run_times": {"this_property": ["Our DFT code, HSE06 single point with band energies (28 atoms, 32 k-points, bands at 1 k-point): 1.8 min on 16 vCPUs (AMD EPYC).", "Our DFT code, r²SCAN single point with band energies, 2 runs (28 atoms, 50 k-points): 19 s (bands at 4 k-points) and 66 s (bands at 13 k-points) on 4 vCPUs.", "Our DFT code, r²SCAN DFPT Γ-point phonons, permittivity and Born charges with their ground state (28 atoms, 32 k-points, further k-points of its own for the field's response): 91 s on 16 vCPUs (AMD EPYC).", "pydefect, finite-size charge corrections, 18 runs: 2 to 6 s each on 4 vCPUs, summing to 54 s.", "Our DFT code, r²SCAN single point, 5 runs (84 atoms, 1 k-point): from 71 s to 3.4 min (spin-polarised) on 4 vCPUs (Intel Xeon), summing to 9.1 min.", "Its runs, timed or not, include those on the perfect crystal, and any on an element, but not those behind its hull of competing phases."]}}